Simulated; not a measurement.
{"property": "hyperfine couplings of a paramagnetic defect, as ESR and ENDOR would see them", "host": "crystalline InGaZnO₄, with Ga and Zn ordered in rows", "formula": "InGaZnO4", "defect": "Cr on a site of Ga", "symbol": "Cr_Ga", "charge": 2, "spin_S": "1/2", "method": "Every coupling is calculated by DFT, and not measured, in the plane-wave PAW program VASP 6.6.1 (a patched build), with the tensors as in Szász, Hornos, Marsman and Gali (Phys. Rev. B 88, 075202). Each is under its method's name: the screened hybrid HSE06; DD-PBE0, an unscreened hybrid with a share of 1/ε∞ = 0.247 of exact exchange (with ε∞ from r²SCAN in our DFT code); the meta-GGA r²SCAN; or the GGA PBEsol. With less exact exchange a trapped carrier tends to spread further. The cell has 168 sites, on r²SCAN's lattice from our DFT code, with the Γ point alone, a cutoff of 405 eV and the PAW files Cr_pv, Ga_d_GW, In_d, O and Zn_GW. The starting structure and the spin came from an earlier search over sites, shapes and spins, in r²SCAN and HSE06 in our DFT code. HSE06 relaxed it at that spin, aiming at forces under 0.05 eV/Å. Each method was then made self-consistent at that one structure and spin, from HSE06's orbitals. The contact term includes VASP's perturbative term for the core's polarisation at Cr and O, which VASP finds with a GGA's potential in every method. It leaves out the frozen core's polarisation at Ga, In and Zn. The calculation is scalar-relativistic, with no spin–orbit coupling, and so has no g shift and no orbital term. It has no vibrations either. Nuclear spins, moments and abundances are from EasySpin's table, after Stone (IAEA INDC(NDS)-0658 and 0650). For Zn the quadrupole moment is from Stone's later table (INDC(NDS)-0833).", "lab_check": "For transition-metal guests' own nuclei, the method missed its check against 28 measured couplings: HSE06's median error in a coupling's size was 39%, with 8 within 30%. DD-PBE0's was 39%, r²SCAN's 51% and PBEsol's 48%. Even the 16 d³ and d⁵ ions of V to Fe, which have little orbital moment, were all too small in size in HSE06, by 30 to 57%. The 5 d⁷ and d⁸ ions of Co, Ni and Cu, whose orbital term is left out, were all too large, by 15 to 216%. For nuclei other than transition-metal guests' own, the method passed its check against 73 measured couplings of 45 centres: HSE06's median error in a coupling's size was 7%, with 65 within 30%. DD-PBE0's was 7%, r²SCAN's 10% and PBEsol's 19%. HSE06's median error in 16 measured quadrupole couplings' sizes was 8%, and 58 of 71 centres had the point group of their source's model. Signs weren't checked, and many of the measured values were read from abstracts or from others' tables. Another 8 measured centres have no finished calculation.", "known_error": "In tests in HSE06 on a few centres, the largest coupling of the atom with the most spin changed by up to 7% in a cell twice as large (5 centres, in SiC, AlN, Si₃N₄ and HfO₂), by up to 3% with a higher cutoff and finer grids (9 centres), and by under 1% when relaxed further (10). In the first two of those tests, weaker couplings changed by up to 11% and 6%. All of those were at the Γ point. For five more centres in smaller cells of InGaZnO₄, In₂O₃ and ZnO, three of them at a mean-value point, the higher cutoff and finer grids changed none by over 4%. In narrower gaps the spin reaches further, and the errors are larger: for Se⁺ in Si, in PBEsol, 512 sites on a mesh changed the nearest Si's coupling by about 20%, and a weaker one by over a factor of two. Each PAW file was tested on a few small radicals or free ions, against all-electron X2C in PySCF in the same functional, with the coupling's operator by our own code. Each isotope below has VASP's error in a for the worst test with s-like spin, and for the worst with pure p or d spin, whose a comes from polarisation alone, where there was such a test. Those errors are percentages of the all-electron HSE06 value, and a positive one lies on the side away from zero. With p or d spin, much of r²SCAN's and PBEsol's difference from HSE06 in a is this error in the core's treatment, so b and the atoms' spins compare the functionals more fairly. The field gradients weren't tested in that way. Quadrupole couplings of B, Zn, Ga, Ge and In may be somewhat off. Searching 47 defects again, with three times the random moves, found a state that was over 0.1 eV lower at 5 of their 154 stable charges (3%), all in oxides.", "definitions": "Couplings are for H = S·A·I, with the state's whole spin S, and include the sign of the isotope's magnetic moment. The isotropic part a is the contact term. The axial part b is half of the dipolar principal value of largest size, so an axial tensor has a + 2b along its axis and a − b across it. At g = 2, 28.0 MHz splits a line by 1 mT. Vzz is the electric field gradient's principal value of largest size, and η is |Vxx − Vyy|/|Vzz|. In the methods other than HSE06, b and Vzz are from the principal values whose axes lie nearest to HSE06's. An atom's spin is the net spin, in electrons, of all the space that is nearer to it than to any other atom, so a vacancy's is shared among its neighbours. The parts by angular momentum are those within its PAW sphere, which misses much of a diffuse orbital and can take in some of a neighbour's. Places are in Å from the defect's middle. They and the axes are in the Cartesian frame of the primitive cell below. A small v is a vacancy.", "notes": ["For Cr in r²SCAN we replaced the core term by that atom's d spin times the ratio of the two in the other methods. ", "Spin lies in the d shell of Cr. Except in high-spin d⁵ and octahedral d³, the missing orbital term can change its couplings by up to a factor of three, or even their sign."], "structure_in_HSE06": {"in_words": "One Cr lies on a 5-fold site of Ga, with 5 O at 1.63 to 2.15 Å.", "atoms_as_element_x_y_z_spin": ["Cr 0.00 0.00 0.00 1.04", "O 1.41 0.82 -0.09 -0.10", "O 0.00 -1.74 -0.20 0.02", "O -1.51 0.88 -0.21 0.02", "O -0.10 -0.06 1.80 0.02", "O 0.05 0.03 -2.15 -0.01"]}, "spin_on_all_atoms_by_element": {"HSE06": {"Cr": 1.04, "Ga": 0.0, "In": 0.01, "O": -0.05, "Zn": 0.0}, "DD-PBE0": {"Cr": 1.03, "Ga": 0.0, "In": 0.01, "O": -0.04, "Zn": 0.0}, "r²SCAN": {"Cr": 1.0, "Ga": 0.0, "In": 0.01, "O": -0.01, "Zn": 0.0}, "PBEsol": {"Cr": 0.91, "Ga": 0.0, "In": 0.01, "O": 0.07, "Zn": 0.01}}, "isotopes": {"⁵³Cr": {"I": "3/2", "γ/2π_MHz/T": -2.411, "Q_barn": -0.15, "natural_abundance_percent": 9.501, "tests_on_radicals": {"with pure d spin": {"all_electron_a_in_HSE06_MHz": 62.9, "VASP's_error_percent": {"HSE06": 1, "r²SCAN": 27, "PBEsol": 7}}}}, "¹⁷O": {"I": "5/2", "γ/2π_MHz/T": -5.774, "Q_barn": -0.0256, "natural_abundance_percent": 0.038, "tests_on_radicals": {"with s-like spin": {"all_electron_a_in_HSE06_MHz": -275, "VASP's_error_percent": {"HSE06": 3, "r²SCAN": 15, "PBEsol": 6}}, "with pure p spin": {"all_electron_a_in_HSE06_MHz": -58.8, "VASP's_error_percent": {"HSE06": 5, "r²SCAN": 69, "PBEsol": 19}}, "VASP's_error_in_b_in_HSE06_percent": 2}}, "¹¹⁵In": {"I": "9/2", "γ/2π_MHz/T": 9.386, "Q_barn": 0.77, "natural_abundance_percent": 95.71, "tests_on_radicals": {"with s-like spin": {"all_electron_a_in_HSE06_MHz": 3007, "VASP's_error_percent": {"HSE06": -3, "r²SCAN": 0, "PBEsol": 1}}, "with pure p spin": {"all_electron_a_in_HSE06_MHz": -489, "VASP's_error_percent": {"HSE06": -3, "r²SCAN": 2, "PBEsol": -2}}, "VASP's_error_in_b_in_HSE06_percent": 0}}, "⁶⁹Ga": {"I": "3/2", "γ/2π_MHz/T": 10.248, "Q_barn": 0.171, "natural_abundance_percent": 60.108, "tests_on_radicals": {"with s-like spin": {"all_electron_a_in_HSE06_MHz": 1783, "VASP's_error_percent": {"HSE06": -1, "r²SCAN": -3, "PBEsol": 0}}, "with pure p spin": {"all_electron_a_in_HSE06_MHz": -310, "VASP's_error_percent": {"HSE06": 22, "r²SCAN": 31, "PBEsol": 5}}, "VASP's_error_in_b_in_HSE06_percent": -2}}, "⁶⁷Zn": {"I": "5/2", "γ/2π_MHz/T": 2.669, "Q_barn": 0.122, "natural_abundance_percent": 4.1, "tests_on_radicals": {"with s-like spin": {"all_electron_a_in_HSE06_MHz": 577, "VASP's_error_percent": {"HSE06": -2, "r²SCAN": -1, "PBEsol": 0}}, "VASP's_error_in_b_in_HSE06_percent": 3}}}, "about_the_shells": "No symmetry was imposed on the runs. The approximate point group has those of the crystal's operations that keep the nearby atoms within 0.07 Å (0.2 Å in a flexible network, if its bonds match), and the main spins and their couplings within 15%, in HSE06 or on a mesh if one was run. Spins and tensors are averaged over it, since the supercell and its k-point often have less symmetry than the defect. Where they split like nuclei by more than that, the group found is too low. A shell is the nuclei of one element that lie about as far from the defect's middle and whose principal values match within about 5% of the largest, by symmetry or by chance. Its values are their mean, and its place, neighbours and axis are those of one of them. Only the defect's own atoms, those with the most spin and the most strongly coupled are given, and none that lies nearly as close to the defect's image in the next cell. The values are for one frozen structure, whose spin can be gathered on fewer atoms than ESR finds. A real centre that hops or tunnels between like distortions shows their average, and one on another of the host's sites may differ.", "approximate_point_group": "Cs", "shells": [{"nucleus": "⁵³Cr", "count": 1, "role": "the defect's own and the one with the most spin in HSE06", "place_Å": "0.00 0.00 0.00", "neighbours": "5 O at 1.63 to 2.15 Å", "spin_on_each_atom": {"HSE06": 1.037, "DD-PBE0": 1.032, "r²SCAN": 1.003, "PBEsol": 0.914}, "spin_in_its_sphere_in_HSE06": {"s": 0.005, "p": 0.005, "d": 1.027}, "isotropic_a_MHz": {"HSE06": 25.3, "DD-PBE0": 25.5, "r²SCAN": 21.2, "PBEsol": 24.3}, "core's_part_of_a_in_HSE06_MHz": 56.8, "axial_b_MHz": {"HSE06": 27.0, "DD-PBE0": 27.1, "r²SCAN": 24.5, "PBEsol": 24.6}, "principal_values_in_HSE06_MHz": [79.4, -2.78, -0.6], "axis_of_b_in_HSE06": "0.85 0.49 0.16", "quadrupole_coupling_eQVzz/h_MHz": {"HSE06": -30.7, "DD-PBE0": -30.7, "r²SCAN": -26.9, "PBEsol": -26.0}, "η_in_HSE06": 0.35}, {"nucleus": "¹⁷O", "count": 2, "place_Å": "0.00 -1.74 -0.20", "from_the_nearest_atom_with_the_most_spin_Å": 1.76, "neighbours": "1 Cr at 1.76 Å, 1 Ga at 2.02 Å and 1 Zn at 2.12 Å", "spin_on_each_atom": {"HSE06": 0.025, "DD-PBE0": 0.025, "r²SCAN": 0.031, "PBEsol": 0.045}, "spin_in_its_sphere_in_HSE06": {"p": 0.013}, "isotropic_a_MHz": {"HSE06": -2.67, "DD-PBE0": -2.75, "r²SCAN": -5.24, "PBEsol": -1.77}, "core's_part_of_a_in_HSE06_MHz": 2.88, "axial_b_MHz": {"HSE06": -11.3, "DD-PBE0": -11.3, "r²SCAN": -10.6, "PBEsol": -11.0}, "principal_values_in_HSE06_MHz": [-25.3, 10.7, 6.57], "axis_of_b_in_HSE06": "-0.19 -0.21 0.96", "quadrupole_coupling_eQVzz/h_MHz": {"HSE06": 5.92, "DD-PBE0": 5.92, "r²SCAN": 5.61, "PBEsol": 5.16}, "η_in_HSE06": 0.42}, {"nucleus": "¹¹⁵In", "count": 2, "place_Å": "-0.05 -1.96 3.03", "from_the_nearest_atom_with_the_most_spin_Å": 3.61, "neighbours": "6 O at 2.13 to 2.27 Å", "spin_on_each_atom": {"HSE06": 0.003, "DD-PBE0": 0.003, "r²SCAN": 0.003, "PBEsol": 0.005}, "spin_in_its_sphere_in_HSE06": {"s": 0.001, "p": 0.002, "d": 0.001}, "isotropic_a_MHz": {"HSE06": 18.2, "DD-PBE0": 17.8, "r²SCAN": 35.8, "PBEsol": 54.5}, "axial_b_MHz": {"HSE06": 2.5, "DD-PBE0": 2.51, "r²SCAN": 2.8, "PBEsol": 3.32}, "principal_values_in_HSE06_MHz": [23.1, 15.8, 15.5], "axis_of_b_in_HSE06": "-0.01 -0.70 0.71", "quadrupole_coupling_eQVzz/h_MHz": {"HSE06": 159, "DD-PBE0": 159, "r²SCAN": 150, "PBEsol": 151}, "η_in_HSE06": 0.96}, {"nucleus": "¹⁷O", "count": 1, "place_Å": "1.41 0.82 -0.09", "from_the_nearest_atom_with_the_most_spin_Å": 1.63, "neighbours": "1 Cr at 1.63 Å and 2 Zn at 2.16 Å", "spin_on_each_atom": {"HSE06": -0.101, "DD-PBE0": -0.099, "r²SCAN": -0.086, "PBEsol": -0.053}, "spin_in_its_sphere_in_HSE06": {"s": -0.002, "p": -0.095}, "isotropic_a_MHz": {"HSE06": 7.96, "DD-PBE0": 7.63, "r²SCAN": 9.17, "PBEsol": 2.89}, "core's_part_of_a_in_HSE06_MHz": -16.1, "axial_b_MHz": {"HSE06": 6.94, "DD-PBE0": 6.83, "r²SCAN": 5.3, "PBEsol": 3.6}, "principal_values_in_HSE06_MHz": [21.8, 3.97, -1.92], "axis_of_b_in_HSE06": "0.05 0.03 1.00", "quadrupole_coupling_eQVzz/h_MHz": {"HSE06": -1.94, "DD-PBE0": -1.94, "r²SCAN": -1.69, "PBEsol": -1.34}, "η_in_HSE06": 0.33}, {"nucleus": "¹⁷O", "count": 1, "place_Å": "-0.10 -0.06 1.80", "from_the_nearest_atom_with_the_most_spin_Å": 1.8, "neighbours": "1 Cr at 1.80 Å and 3 In at 2.26 to 2.40 Å", "spin_on_each_atom": {"HSE06": 0.019, "DD-PBE0": 0.02, "r²SCAN": 0.027, "PBEsol": 0.031}, "spin_in_its_sphere_in_HSE06": {"p": 0.008}, "isotropic_a_MHz": {"HSE06": 0.12, "DD-PBE0": 0.07, "r²SCAN": -2.52, "PBEsol": 0.89}, "core's_part_of_a_in_HSE06_MHz": 1.8, "axial_b_MHz": {"HSE06": -8.45, "DD-PBE0": -8.4, "r²SCAN": -7.81, "PBEsol": -7.83}, "principal_values_in_HSE06_MHz": [-16.8, 9.13, 8.01], "axis_of_b_in_HSE06": "-0.50 0.87 0.00", "quadrupole_coupling_eQVzz/h_MHz": {"HSE06": -3.18, "DD-PBE0": -3.16, "r²SCAN": -2.74, "PBEsol": -2.37}, "η_in_HSE06": 0.5}, {"nucleus": "¹¹⁵In", "count": 1, "place_Å": "1.67 0.97 3.05", "from_the_nearest_atom_with_the_most_spin_Å": 3.61, "neighbours": "6 O at 2.14 to 2.40 Å", "spin_on_each_atom": {"HSE06": 0.0, "DD-PBE0": 0.0, "r²SCAN": 0.0, "PBEsol": 0.0}, "spin_in_its_sphere_in_HSE06": {"s": 0.001}, "isotropic_a_MHz": {"HSE06": 14.9, "DD-PBE0": 14.3, "r²SCAN": 14.2, "PBEsol": 8.87}, "axial_b_MHz": {"HSE06": 0.25, "DD-PBE0": 0.25, "r²SCAN": 0.28, "PBEsol": 0.25}, "principal_values_in_HSE06_MHz": [15.4, 14.6, 14.6], "axis_of_b_in_HSE06": "0.18 0.10 0.98", "quadrupole_coupling_eQVzz/h_MHz": {"HSE06": 253, "DD-PBE0": 253, "r²SCAN": 241, "PBEsol": 243}, "η_in_HSE06": 0.44}, {"nucleus": "⁶⁹Ga", "count": 2, "place_Å": "-1.67 2.88 -0.08", "from_the_nearest_atom_with_the_most_spin_Å": 3.33, "neighbours": "5 O at 1.86 to 2.10 Å", "spin_on_each_atom": {"HSE06": 0.0, "DD-PBE0": 0.0, "r²SCAN": 0.0, "PBEsol": 0.0}, "isotropic_a_MHz": {"HSE06": 6.29, "DD-PBE0": 6.01, "r²SCAN": 7.18, "PBEsol": 3.64}, "axial_b_MHz": {"HSE06": 0.42, "DD-PBE0": 0.41, "r²SCAN": 0.39, "PBEsol": 0.33}, "principal_values_in_HSE06_MHz": [7.13, 6.24, 5.51], "quadrupole_coupling_eQVzz/h_MHz": {"HSE06": 25.9, "DD-PBE0": 26.0, "r²SCAN": 24.9, "PBEsol": 24.9}, "η_in_HSE06": 0.37}, {"nucleus": "⁶⁷Zn", "count": 2, "place_Å": "-0.07 -1.91 -2.71", "from_the_nearest_atom_with_the_most_spin_Å": 3.31, "neighbours": "4 O at 1.95 to 2.02 Å", "spin_on_each_atom": {"HSE06": 0.002, "DD-PBE0": 0.002, "r²SCAN": 0.002, "PBEsol": 0.003}, "spin_in_its_sphere_in_HSE06": {"s": 0.001, "p": 0.001}, "isotropic_a_MHz": {"HSE06": 2.97, "DD-PBE0": 2.97, "r²SCAN": 4.13, "PBEsol": 5.32}, "axial_b_MHz": {"HSE06": 0.24, "DD-PBE0": 0.24, "r²SCAN": 0.23, "PBEsol": 0.26}, "principal_values_in_HSE06_MHz": [3.46, 2.82, 2.64], "axis_of_b_in_HSE06": "-0.04 0.59 0.81", "quadrupole_coupling_eQVzz/h_MHz": {"HSE06": -6.41, "DD-PBE0": -6.42, "r²SCAN": -6.36, "PBEsol": -6.46}, "η_in_HSE06": 0.66}], "agreement_between_methods": {"about": "Each is against HSE06. The overlap is 1 − Σ|s − s′|/Σ(|s| + |s′|) over all atoms, and is 1 where their spins are the same. The counts and the mean are over the shells above that have a principal value of 5 MHz or more in HSE06, and the mean is of the changes' sizes, in the principal value whose axis lies nearest to that of HSE06's largest. DD-PBE0 has nearly HSE06's share of exact exchange in this host, so their agreement is little test.", "DD-PBE0": {"overlap_of_the_atoms'_spins": 1.0, "shells_with_the_same_sign_of_a": "7 of 7", "same_strongest_shell": true, "mean_change_in_the_largest_principal_value_percent": 2}, "r²SCAN": {"overlap_of_the_atoms'_spins": 0.97, "shells_with_the_same_sign_of_a": "6 of 7", "same_strongest_shell": true, "mean_change_in_the_largest_principal_value_percent": 18}, "PBEsol": {"overlap_of_the_atoms'_spins": 0.89, "shells_with_the_same_sign_of_a": "7 of 7", "same_strongest_shell": true, "mean_change_in_the_largest_principal_value_percent": 46}}, "host_crystal": {"space_group": "P2/m", "primitive_cell_Å": ["6.6346 0.0248 0.0275", "-1.6479 2.8543 0.0000", "1.6985 0.9806 8.6074"], "supercell_matrix": [[-2, -3, 1], [0, 3, -1], [-1, -3, -1]], "nearest_image_Å": 13.2}, "run_times": ["a rough start in PBEsol or PBEsol+U, an HSE06 relaxation, and the couplings in HSE06 and then in the three other methods, in VASP (168 atoms): 21,351 s on 32 vCPUs (AMD EPYC)."]}